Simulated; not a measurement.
{"formula": "Na6CdGe2", "space_group": "C2/m", "property": "plasma frequency and Fermi velocity", "method": {"name": "r²SCAN", "program": "The DFT code and BoltzTraP2 26.3.1", "known_error": "In our tests on 28 metals, its plasma frequencies missed the measured ones by 13% in the median and were mostly too high, most of all in the magnets Fe and FeSn, at 1.7 and 2.6 times the measured."}, "notes": ["BoltzTraP2 interpolated the bands from 644 irreducible k-points. The sums over the Fermi surface are at 300 K, without spin–orbit coupling. The plasma frequency is Drude's, unscreened. All electrons are taken to have one mean free path λ, which isn't calculated. Correlations that make electrons heavier are left out."], "caution": "Some of these results are doubtful; see the notes after them.", "values": {"plasma_frequency_eV": 0.44, "rms_fermi_velocity_1e5_m_per_s": 2.96, "resistivity_times_mean_free_path_1e-16_ohm_m2": 911, "lowest_plasma_frequency_eV": 0.39, "highest_plasma_frequency_eV": 0.5, "resistivity_times_mean_free_path_along_best_axis_1e-16_ohm_m2": 613, "resistivity_times_mean_free_path_along_worst_axis_1e-16_ohm_m2": null}, "structure": {"cell": {"a": 10.034, "b": 5.194, "c": 9.155, "beta": 100.07}, "sites": [["Na", "4i", 0.179, 0, 0.5811], ["Na", "4i", 0.2906, 0, 0.9197], ["Na", "4i", 0.476, 0, 0.2728], ["Cd", "2a", 0, 0, 0], ["Ge", "4i", 0.1601, 0, 0.2525]], "relaxed_in": "r²SCAN", "starting_structure": "a calculated one from the Open Quantum Materials Database"}, "ground_state": {"method": "r²SCAN", "program": "dft", "energy_above_hull_meV_per_atom": 0, "magnetic_order": "none"}, "notes_on_the_results": {"notes": ["The plasma frequency is 0.50 eV along b, 0.43 normal to the bc plane and 0.39 along c, with a root mean square of 0.44. On their own k-mesh, these sums have 0.023 states per eV and atom at the Fermi level.", "The resistivity times λ is 613 × 10⁻¹⁶ Ω m² along b, 1000 at 3° from [101] and 1500 at 2° from [10−1], with a harmonic mean of 911. A product of over 999 isn't given as a value, since it is only rough, and the k-mesh's noise can make it far too low.", "In this method it has few carriers, whose number rests on a slight overlap of the bands, so these figures are only rough.", "The remaining notes are on the crystal's structure and ground state.", "The ground state's bands, in r²SCAN, touch or overlap only slightly, and that functional can close a real gap."]}, "run_times": {"this_property": ["r²SCAN single point with band energies, 5 runs (9 atoms, 200 k-points): from 8 s (bands at 86 k-points) to 33 s (bands at 320 k-points) on 16 vCPUs, summing to 86 s.", "BoltzTraP2, band interpolation and Boltzmann transport, 3 runs (9 atoms, 3 bands): from 2 s (86 irreducible k-points) to 4 s (644 irreducible k-points) on 4 vCPUs (AMD EPYC), summing to 9 s.", "Together these used 24 vCPU-minutes."]}}